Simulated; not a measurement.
{"material": "amorphous SiO₂/largely crystalline HfO₂ with an oxide layer of 75% Ba and 25% Sr", "family": "dipole layers between amorphous silica and largely crystalline hafnia", "design": {"dopant": "Sr", "codopant": "Ba", "share": 75}, "added_cations_1e14_per_cm2": {"Ba": 5.44, "Sr": 1.81}, "method": "Learned potentials made this structure. NEP89 quenched the two films, and PET-MAD relaxed them, and then, with every mass set to 25 u, melted the middle of the stack at 5000 K, held it at 3200 K for 4.5 ps, cooled it to 1400 K in 9 ps and then to 100 K, and relaxed it. r²SCAN at 500 eV (PAW, Γ point, dipole correction) then relaxed it for up to 12 steps, towards 0.12 eV/Å. Atoms tagged 0 stayed where the potentials put them, and those tagged 2 moved as one body. The undoped stacks' and crystalline oxides' values were calculated beforehand in the DFT code, with the same PAW files. A threshold shift is the vacuum step of a blank, which is the same stack with a layer of HfO₂, less this stack's.", "check_against_measurements": "This method missed its check: for six elements, differences between mean shifts were 0.32 V off, where 0.25 was allowed and predicting no change gives 0.44. That supports a large change's direction, and not its size. The other quantities are unchecked. No measured shift was compared for Ba. Measured with Sr alone, in other stacks: the most negative of five caps of unknown dose (Kirsch et al., Applied Physics Letters, 2008), whose shifts were 0.25 to 0.6 V in size (Sivasubramani et al., VLSI Symposium 2007).", "limits": "There is no silicon channel, gate metal or fixed charge, and the layer was put at the interface by hand. The potentials have no explicit long-range electrostatics. PET-MAD's energies favour large dipoles more than r²SCAN's do, so it probably exaggerates differences between layers. The slab's free faces can set its gap. The melt's height is fixed by an assumed volume for each oxide, which the added thickness mostly repeats.", "note": "This is one small glass. Its step scatters from glass to glass by 0.6 to 1.2 V, depending on the layer, so only the mean of many is a prediction. A state's shares are as the DFT code divides it among the atoms, and another division would give other shares.", "zero_of_the_shifts": "The blank only adds HfO₂ to HfO₂, which should shift nothing, yet its vacuum step lies 0.26 ± 0.05 V from that of the stack with no layer, for an unknown cause. So the zero of these shifts is unsure by about that much, and those from the blank were mostly more negative than the measured ones.", "threshold_shift_of_all_cells_V": {"mean": -1.369, "standard_error": 0.078, "cells": 128, "mean_from_the_stack_with_no_layer": -1.104}, "r2SCAN": {"vacuum_step_hafnia_less_silica_eV": 0.971, "slab_gap_eV": 3.092, "highest_filled_state_shares": {"O": 0.95, "Si": 0.0, "Hf": 0.05, "Ba": 0.0, "Sr": 0.0}, "lowest_empty_state_shares": {"O": 0.61, "Si": 0.36, "Hf": 0.0, "Ba": 0.03, "Sr": 0.0}, "threshold_shift_V": -2.59, "largest_force_left_eV_per_angstrom": 0.323, "dopants": {"Ba": {"effective_coordination_number": 5.17, "oxygen_bond_angstrom": 2.716, "share_of_its_oxygens_on_Si": 0.76, "share_of_its_oxygens_on_Hf": 0.31}, "Sr": {"effective_coordination_number": 5.04, "oxygen_bond_angstrom": 2.47, "share_of_its_oxygens_on_Si": 0.4, "share_of_its_oxygens_on_Hf": 0.6}}, "Si_O_Si_bridges": 43, "oxygens_on_one_Si": 11, "O_O_bonds": 0}, "structure_from_the_learned_potentials": {"cell_angstrom": [10.5, 10.5, 30.0], "elements": "O O O O O O Si Si O Si Si O Si Si O O O Si O O O O O Si O Si O O O O O O Si O O Si Si Si O Si O O O O Si O O O Si O O Si Si Si O Si O O O Si O Si O O O Si O O O Si O O O Hf O Hf O O Hf O O O O O Hf Hf O O O O O O Hf O Hf O O O O Hf O O O O O O Hf Hf Hf Hf O O Hf O O O Hf Hf O O O Hf O O O Hf Hf Hf O Hf O O O Hf Hf O O Hf O O O O O Hf Ba O O Sr Ba O O Ba O O Ba O O Sr Ba Ba", "tags": "0100101101011100000011111000011001011101100101010000111000100011111111112112211222121222121121121111222111121211222221222121222221211211121121111111111111111111", "positions_angstrom": [[6.141, 8.973, 7.622], [9.121, 5.332, 12.677], [9.391, 1.949, 9.382], [10.166, 5.298, 6.576], [0.87, 7.616, 10.135], [6.963, 2.756, 8.735], [8.377, 3.186, 9.48], [7.211, 9.407, 15.75], [1.742, 6.793, 5.804], [4.62, 8.472, 10.589], [8.683, 5.002, 7.182], [4.914, 5.444, 11.39], [7.893, 4.674, 11.935], [0.867, 1.504, 14.506], [5.403, 3.307, 6.777], [3.148, 7.397, 7.981], [1.824, 9.548, 8.305], [3.17, 6.574, 6.576], [3.683, 3.306, 8.755], [4.172, 9.455, 9.372], [3.295, 7.584, 10.96], [6.644, 4.289, 12.924], [8.724, 9.861, 15.377], [2.875, 3.624, 10.176], [5.767, 7.518, 9.962], [0.199, 6.823, 6.327], [8.494, 9.266, 6.898], [4.538, 7.1, 5.848], [6.724, 8.22, 5.327], [1.653, 2.58, 10.614], [3.769, 3.023, 11.482], [7.877, 6.436, 6.961], [0.592, 8.653, 8.892], [2.329, 5.172, 10.201], [10.077, 9.801, 9.376], [9.029, 0.408, 9.941], [10.254, 9.334, 15.205], [1.577, 0.188, 17.172], [7.638, 0.006, 9.136], [5.796, 7.956, 14.43], [0.516, 10.404, 14.169], [3.407, 5.007, 6.828], [8.854, 4.558, 8.756], [1.401, 6.548, 12.386], [5.357, 8.448, 6.265], [6.164, 6.827, 13.315], [4.016, 9.436, 6.607], [1.671, 1.321, 15.961], [8.147, 7.855, 6.116], [7.968, 3.675, 6.497], [6.979, 1.038, 6.789], [7.304, 10.127, 7.61], [2.535, 1.924, 11.886], [5.836, 5.93, 10.132], [3.066, 10.162, 17.363], [4.506, 4.257, 7.744], [0.11, 7.644, 7.728], [5.345, 5.358, 8.657], [5.131, 9.197, 11.891], [3.329, 9.028, 8.056], [9.567, 7.525, 5.348], [6.842, 2.643, 7.125], [8.108, 3.3, 11.073], [6.719, 10.155, 17.042], [3.045, 0.448, 11.901], [5.368, 5.342, 12.995], [7.355, 5.691, 10.713], [0.449, 9.58, 16.673], [0.978, 0.583, 18.634], [1.981, 6.622, 10.908], [6.336, 9.548, 14.324], [8.664, 0.169, 11.46], [10.319, 3.684, 24.671], [3.498, 9.362, 19.299], [10.26, 7.966, 20.777], [10.318, 10.374, 23.146], [5.068, 9.256, 22.858], [6.79, 5.435, 20.996], [5.108, 6.8, 20.53], [5.067, 6.534, 22.659], [5.068, 4.004, 22.849], [6.816, 3.685, 24.668], [3.297, 2.674, 20.742], [8.568, 9.259, 22.853], [5.078, 1.638, 20.575], [6.818, 5.123, 23.139], [10.32, 6.49, 24.611], [10.316, 1.241, 24.623], [6.822, 2.706, 20.779], [1.567, 9.254, 22.854], [8.517, 5.544, 19.091], [3.334, 5.429, 20.998], [1.567, 7.782, 24.243], [3.179, 0.14, 20.87], [3.257, 4.194, 19.198], [8.569, 4.009, 22.857], [8.578, 0.271, 19.039], [10.148, 2.478, 14.644], [5.06, 5.521, 18.996], [6.836, 9.513, 19.233], [5.075, 1.283, 22.662], [8.568, 6.537, 22.656], [3.315, 8.93, 24.673], [8.604, 8.232, 18.757], [10.37, 0.139, 20.983], [5.13, 8.234, 18.88], [6.795, 4.201, 19.215], [1.568, 2.535, 24.248], [8.553, 6.837, 20.574], [5.067, 7.783, 24.246], [6.865, 4.349, 17.149], [4.334, 7.837, 14.986], [10.32, 5.121, 23.14], [3.318, 6.488, 24.615], [1.572, 6.531, 22.657], [10.316, 8.932, 24.67], [3.318, 10.368, 23.145], [10.224, 9.413, 19.362], [6.817, 6.491, 24.614], [6.818, 8.932, 24.672], [8.569, 1.289, 22.662], [1.508, 1.656, 20.524], [1.57, 4.002, 22.853], [6.859, 7.992, 20.674], [3.319, 3.682, 24.67], [3.319, 5.12, 23.14], [8.567, 7.787, 24.241], [5.069, 2.537, 24.244], [3.32, 1.24, 24.614], [8.566, 1.639, 20.56], [1.564, 1.282, 22.665], [10.332, 5.447, 20.973], [3.397, 7.923, 20.763], [6.818, 10.374, 23.147], [10.381, 4.258, 19.156], [8.579, 3.021, 19.016], [5.095, 2.958, 18.992], [8.568, 2.536, 24.248], [10.132, 4.452, 17.146], [10.308, 2.709, 20.799], [6.822, 1.242, 24.622], [1.598, 5.606, 19.033], [1.54, 3.045, 19.017], [1.592, 6.873, 20.554], [4.559, 1.874, 16.78], [10.332, 7.855, 14.65], [3.417, 4.036, 17.213], [8.631, 6.277, 16.903], [6.015, 0.99, 11.588], [6.837, 0.145, 20.983], [5.11, 0.279, 19.084], [0.81, 4.872, 14.281], [1.581, 8.518, 19.114], [4.305, 4.995, 14.088], [9.195, 7.871, 12.096], [1.862, 2.208, 13.387], [6.947, 7.74, 15.712], [4.81, 5.739, 16.501], [2.704, 8.827, 13.328], [8.585, 2.377, 16.634]]}, "structure_after_r2SCAN": {"cell_angstrom": [10.5, 10.5, 30.0], "elements": "O O O O O O Si Si O Si Si O Si Si O O O Si O O O O O Si O Si O O O O O O Si O O Si Si Si O Si O O O O Si O O O Si O O Si Si Si O Si O O O Si O Si O O O Si O O O Si O O O Hf O Hf O O Hf O O O O O Hf Hf O O O O O O Hf O Hf O O O O Hf O O O O O O Hf Hf Hf Hf O O Hf O O O Hf Hf O O O Hf O O O Hf Hf Hf O Hf O O O Hf Hf O O Hf O O O O O Hf Ba O O Sr Ba O O Ba O O Ba O O Sr Ba Ba", "tags": "0100101101011100000011111000011001011101100101010000111000100011111111112112211222121222121121121111222111121211222221222121222221211211121121111111111111111111", "positions_angstrom": [[6.141, 8.973, 7.622], [9.054, 5.576, 12.577], [9.391, 1.949, 9.382], [10.166, 5.298, 6.576], [0.867, 7.654, 10.133], [6.963, 2.756, 8.735], [8.377, 3.194, 9.502], [6.62, 10.273, 15.13], [1.742, 6.793, 5.804], [4.576, 8.443, 10.574], [8.683, 5.002, 7.182], [4.868, 5.464, 11.304], [7.886, 4.777, 11.922], [0.327, 2.172, 13.981], [5.403, 3.307, 6.777], [3.148, 7.397, 7.981], [1.824, 9.548, 8.305], [3.17, 6.574, 6.576], [3.683, 3.306, 8.755], [4.172, 9.455, 9.372], [3.253, 7.642, 11.003], [6.615, 4.503, 12.921], [8.144, 10.758, 14.784], [2.824, 3.732, 10.101], [5.732, 7.542, 9.918], [0.199, 6.823, 6.327], [8.494, 9.266, 6.898], [4.538, 7.1, 5.848], [6.724, 8.22, 5.327], [1.61, 2.661, 10.367], [3.675, 3.125, 11.405], [7.877, 6.436, 6.961], [0.592, 8.653, 8.892], [2.293, 5.276, 10.16], [10.077, 9.801, 9.376], [9.024, 0.418, 9.944], [9.641, 10.158, 14.795], [1.02, 1.109, 16.631], [7.638, 0.006, 9.136], [5.402, 8.684, 13.547], [0.075, 11.056, 13.771], [3.407, 5.007, 6.828], [8.854, 4.558, 8.756], [1.316, 6.66, 12.421], [5.357, 8.448, 6.265], [5.976, 7.108, 13.053], [4.016, 9.436, 6.607], [0.978, 2.308, 15.512], [8.147, 7.855, 6.116], [7.968, 3.675, 6.497], [6.979, 1.038, 6.789], [7.304, 10.127, 7.61], [2.395, 2.066, 11.717], [5.825, 5.951, 10.103], [2.496, 11.018, 16.617], [4.506, 4.257, 7.744], [0.11, 7.644, 7.728], [5.345, 5.358, 8.657], [5.181, 9.197, 11.853], [3.329, 9.028, 8.056], [9.567, 7.525, 5.348], [6.842, 2.643, 7.125], [8.071, 3.363, 11.079], [6.117, 11.029, 16.409], [2.923, 0.595, 11.778], [5.326, 5.569, 12.916], [7.335, 5.717, 10.629], [-0.236, 10.564, 16.266], [0.57, 1.549, 18.11], [1.934, 6.668, 10.975], [5.737, 10.461, 13.758], [8.63, 0.212, 11.448], [9.746, 4.76, 23.998], [2.93, 10.386, 18.65], [9.683, 9.007, 20.126], [9.744, 11.45, 22.473], [4.494, 10.332, 22.186], [6.246, 6.49, 20.312], [4.547, 7.854, 19.868], [4.493, 7.61, 21.986], [4.495, 5.08, 22.176], [6.242, 4.761, 23.996], [2.746, 3.744, 20.097], [7.994, 10.336, 22.18], [4.504, 2.663, 19.896], [6.244, 6.199, 22.467], [9.746, 7.566, 23.938], [9.742, 2.317, 23.95], [6.247, 3.745, 20.103], [0.993, 10.33, 22.181], [7.991, 6.543, 18.414], [2.745, 6.488, 20.303], [0.993, 8.858, 23.57], [2.634, 1.201, 20.21], [2.693, 5.236, 18.576], [7.995, 5.085, 22.184], [8.021, 1.295, 18.336], [9.6, 3.123, 13.912], [4.515, 6.529, 18.361], [6.264, 10.53, 18.558], [4.502, 2.359, 21.989], [7.994, 7.613, 21.984], [2.741, 10.006, 24.0], [8.031, 9.24, 18.104], [9.768, 1.197, 20.313], [4.549, 9.247, 18.206], [6.258, 5.209, 18.589], [0.994, 3.611, 23.575], [7.98, 7.873, 19.892], [4.493, 8.86, 23.573], [6.366, 5.314, 16.518], [3.976, 8.424, 14.199], [9.746, 6.197, 22.467], [2.744, 7.564, 23.942], [0.998, 7.608, 21.984], [9.742, 10.008, 23.997], [2.744, 11.445, 22.472], [9.652, 10.421, 18.713], [6.243, 7.567, 23.941], [6.244, 10.009, 23.999], [7.995, 2.365, 21.989], [0.97, 2.698, 19.895], [0.996, 5.078, 22.18], [6.285, 9.039, 20.006], [2.745, 4.758, 23.997], [2.745, 6.196, 22.467], [7.993, 8.863, 23.569], [4.496, 3.613, 23.571], [2.746, 2.316, 23.941], [7.999, 2.638, 19.891], [0.99, 2.358, 21.992], [9.766, 6.493, 20.304], [2.838, 8.978, 20.109], [6.244, 11.451, 22.474], [9.802, 5.237, 18.585], [8.018, 4.011, 18.358], [4.507, 3.988, 18.3], [7.994, 3.612, 23.576], [9.611, 5.304, 16.506], [9.746, 3.755, 20.132], [6.248, 2.318, 23.949], [1.001, 6.627, 18.352], [0.996, 4.063, 18.357], [1.021, 7.91, 19.88], [4.048, 2.961, 16.072], [9.763, 8.625, 14.396], [2.78, 5.146, 16.53], [8.168, 7.154, 16.175], [5.891, 1.259, 11.5], [6.269, 1.202, 20.286], [4.519, 1.309, 18.39], [0.914, 5.276, 14.742], [1.016, 9.501, 18.46], [4.245, 5.159, 13.97], [8.957, 7.93, 11.93], [1.603, 2.571, 13.037], [6.51, 8.623, 14.965], [4.465, 6.74, 15.958], [1.974, 9.185, 13.161], [8.01, 3.302, 15.966]]}, "run_times": ["melt and quench of 2 cells with the learned potential PET-MAD, 64 runs (160 atoms): 3,698 to 8,943 s each on 4 vCPUs (AMD EPYC, Intel Xeon).", "r²SCAN relaxation, 128 runs (160 atoms): 133 to 767 s each on 16 vCPUs (AMD EPYC, Intel Xeon).", "HSE06 single point, 4 runs (160 atoms): 456 to 1,087 s each on 16 vCPUs (AMD EPYC, Intel Xeon)."]}